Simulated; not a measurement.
{"formula": "Ca3Cr2Ti3O12", "space_group": "Ia-3d", "property": "electric field gradients and quadrupole couplings", "method": {"name": "r²SCAN+U (U = 1 eV on Cr and 1.4 eV on Ti)", "program": "dft", "known_error": "In our tests on 74 crystals, none a known magnet or with a U, 83 quadrupole couplings lay typically 10% from the measured ones, but small ones can be far off, and in four salts with nearly degenerate d orbitals Fe's Mössbauer splittings were mostly 1.6 to 3 times too large."}, "notes": ["The gradients are for atoms at rest. Vzz is the tensor's principal value of largest size. A coupling is the size of eQVzz/h, for the isotope's tabulated quadrupole moment Q (Stone, IAEA, INDC(NDS)-0833, 2021).", "The gradients are those of the magnetic state, whose order, uneven filling of the orbitals or slight distortion can give a site a gradient or an asymmetry that the structure's symmetry forbids. Where it makes a site's atoms differ, the largest is given. An NQR line leaves out the hyperfine field of that order, which would split it.", "The remaining notes are on the crystal's structure and ground state.", "In our tests on oxides, the gap in r²SCAN with a U missed measured ones by 0.5 eV on average, and was about as often too wide as too narrow.", "r²SCAN+U can choose the wrong magnetic order, or give one to a crystal that really has none."], "caution": "Some of these results are doubtful; see the notes after them.", "values": {"sites": {"Ca": {"Vzz_1e21_V_per_m2": -1.66, "asymmetry": 0.88, "isotope": "43Ca", "quadrupole_coupling_size_MHz": 1.63, "highest_NQR_line_MHz": 0.321}, "Cr": {"Vzz_1e21_V_per_m2": -0.58, "asymmetry": 0.02, "isotope": "53Cr", "quadrupole_coupling_size_MHz": 2.1, "highest_NQR_line_MHz": 1.05}, "Ti": {"Vzz_1e21_V_per_m2": -4.88, "asymmetry": 0.0, "Vzz_axis": "along ⟨100⟩", "isotope": "49Ti", "quadrupole_coupling_size_MHz": 29.1, "highest_NQR_line_MHz": 6.25}, "O": {"Vzz_1e21_V_per_m2": 2.98, "asymmetry": 0.39, "isotope": "17O", "quadrupole_coupling_size_MHz": 1.84, "highest_NQR_line_MHz": 0.537}}}, "structure": {"cell": {"a": 12.458}, "sites": [["Ca", "24c", 0.125, 0, 0.25], ["Cr", "16a", 0, 0, 0], ["Ti", "24d", 0.375, 0, 0.25], ["O", "96h", 0.0319, 0.0501, 0.649]], "relaxed_in": "r²SCAN+U (U = 1 eV on Cr and 1.4 eV on Ti)", "starting_structure": "a calculated one from the Materials Project"}, "ground_state": {"method": "r²SCAN+U", "program": "dft", "energy_above_hull_meV_per_atom": 21, "magnetic_order": "ferrimagnetic", "kind_of_order_is_decided_in_this_method": false}, "notes_on_the_results": {"notes": ["Among the atoms of Ti, Vzz lies along 3 different directions.", "Where the asymmetry is near 1, Vzz's sign and axis say little.", "The remaining notes are on the crystal's structure and ground state.", "The magnetic order is undecided, since the lowest states are too close to rank with confidence.", "The gap depends on the order: in r²SCAN+U and on the same k-points, another state, with opposed spins and no net moment, has a gap that is 0.22 eV wider."]}, "run_times": {"this_property": ["r²SCAN+U single point with electric field gradients (80 atoms, 4×4×4 k-mesh, spin-polarised): 6.0 min on 32 vCPUs (Intel Xeon)."]}}